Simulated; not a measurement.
{"formula": "Ca2Rh3Si5", "space_group": "C2/c", "property": "electric field gradients and quadrupole couplings", "method": {"name": "r²SCAN", "program": "dft", "known_error": "In our tests on 74 crystals, 83 quadrupole couplings of various elements lay typically 10% from the measured ones, and within 25% four times in five, though small ones can be far off."}, "notes": ["The gradients are for atoms at rest. Vzz is the tensor's principal value of largest size. A coupling is the size of eQVzz/h, for the isotope's tabulated quadrupole moment Q (Stone, IAEA, INDC(NDS)-0833, 2021). A site's number counts its element's sites in the structure's order."], "caution": "Some of these results are doubtful; see the notes after them.", "values": {"sites": {"Ca": {"Vzz_1e21_V_per_m2": 1.04, "asymmetry": 0.5, "Vzz_axis": "towards a neighbouring Si", "isotope": "43Ca", "quadrupole_coupling_size_MHz": 1.03, "highest_NQR_line_MHz": 0.214}, "Rh1": {"Vzz_1e21_V_per_m2": 6.64, "asymmetry": 0.5}, "Rh2": {"Vzz_1e21_V_per_m2": 2.88, "asymmetry": 0.76}, "Si1": {"Vzz_1e21_V_per_m2": -4.91, "asymmetry": 0.26}, "Si2": {"Vzz_1e21_V_per_m2": -2.06, "asymmetry": 0.94}, "Si3": {"Vzz_1e21_V_per_m2": 3.63, "asymmetry": 0.53}, "Si4": {"Vzz_1e21_V_per_m2": -4.02, "asymmetry": 0.02}}}, "structure": {"cell": {"a": 11.103, "b": 12.073, "c": 5.599, "beta": 118.87}, "sites": [["Ca", "8f", 0.2315, 0.1353, 0.2386], ["Rh", "4e", 0, 0.5022, 0.25], ["Rh", "8f", 0.0975, 0.1411, 0.6165], ["Si", "4e", 0, 0.0056, 0.25], ["Si", "4e", 0, 0.2828, 0.25], ["Si", "4e", 0, 0.7104, 0.25], ["Si", "8f", 0.1625, 0.3983, 0.1623]], "relaxed_in": "r²SCAN", "starting_structure": "a calculated one from the Alexandria database"}, "ground_state": {"method": "r²SCAN", "program": "dft", "energy_above_hull_meV_per_atom": 7, "magnetic_order": "none"}, "notes_on_the_results": {"notes": ["At Rh1, Rh2, Si1, Si2, Si3 and Si4, a coarser mesh of k-points may change the gradient by up to a quarter, or by 0.04 × 10²¹ V/m² where it is small.", "Where the asymmetry is near 1, Vzz's sign and axis say little."]}, "run_times": {"this_property": ["r²SCAN single point with electric field gradients, 2 runs (20 atoms): 13 s (288 k-points) and 25 s (576 k-points) on 16 vCPUs."]}}